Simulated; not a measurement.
{"material": "amorphous Si₆₇B₁₉Al₈Ca₆ oxynitride with 55% N", "nominal_atomic_percent": {"Al": 3.31, "B": 7.87, "Ca": 2.48, "N": 32.23, "O": 26.37, "Si": 27.74}, "how_its_cells_were_made": "The learned potential PET-MAD-S 1.6 cooled 6 melts of about 99 atoms (starting temperature 3800 to 4400 K) at 110 to 120 K/ps, with its pressure corrected to DFT's, to 45% of their starting temperature, and then to 300 K in a few ps. VASP, in r²SCAN+rVV10 without spin, then relaxed each glass's atoms and volume at 0 K. Springs kept the hot anions from pairing. So fast a quench leaves more disorder than a real glass has, and the composition may really crystallise or unmix.", "cell": "Number 1 of 6. One cell's values scatter about the glass's.", "atoms_in_the_cell": {"Al": 3, "B": 8, "Ca": 2, "N": 31, "O": 26, "Si": 27}, "structure": {"method": "A learned potential's quench, last relaxed in r²SCAN+rVV10 by our DFT code.", "cubic_cell_side_angstrom": 10.348, "positions_angstrom": {"Al": [[7.53, 7.63, 4.12], [5.91, 4.25, 1.08], [8.59, 3.49, 0.82]], "B": [[3.38, 10.11, 4.89], [7.71, 5.65, 5.61], [1.85, 1.35, 10.33], [5.16, 8.66, 3.37], [9.48, 9.52, 4.63], [5.32, 8.81, 5.71], [2.1, 1.31, 6.13], [9.47, 7.41, 6.04]], "Ca": [[9.99, 8.59, 9.38], [2.54, 6.91, 8.74]], "N": [[5.61, 8.41, 7.08], [2.36, 8.94, 5.13], [4.55, 10.02, 5.78], [4.09, 2.18, 2.72], [2.49, 4.55, 8.59], [0.86, 0.68, 9.39], [8.88, 5.03, 4.87], [7.34, 6.07, 3.17], [7.04, 6.47, 8.44], [3.9, 9.55, 3.32], [2.73, 1.22, 4.88], [4.85, 5.25, 2.29], [5.73, 0.66, 8.48], [5.72, 8.19, 2.1], [7.99, 7.1, 5.99], [8.86, 8.76, 3.55], [8.06, 9.14, 8.06], [2.42, 2.09, 7.29], [10.11, 4.48, 1.19], [2.38, 4.26, 2.34], [3.14, 1.11, 9.73], [1.75, 2.3, 1.03], [5.79, 8.22, 4.52], [3.7, 4.26, 4.78], [5.25, 2.45, 5.37], [9.02, 1.8, 0.25], [7.86, 2.62, 4.43], [6.52, 4.92, 5.36], [9.96, 8.71, 5.72], [4.62, 3.21, 0.03], [5.24, 0.37, 0.96]], "O": [[0.21, 3.12, 8.7], [1.31, 6.81, 0.14], [3.28, 9.66, 8.07], [0.8, 3.97, 6.36], [1.17, 8.3, 7.78], [9.77, 0.52, 4.63], [4.54, 5.84, 9.39], [1.32, 0.26, 6.73], [10.33, 6.43, 6.46], [9.5, 7.18, 1.43], [5.55, 8.27, 9.86], [8.73, 4.59, 7.43], [10.35, 2.7, 3.16], [7.61, 9.65, 0.57], [1.17, 8.39, 2.73], [7.3, 3.71, 2.08], [6.05, 0.64, 3.62], [4.99, 4.11, 7.51], [10.0, 9.71, 1.2], [6.48, 6.06, 0.65], [3.05, 6.77, 3.55], [7.17, 0.57, 6.1], [7.6, 4.14, 9.83], [9.44, 6.09, 9.48], [8.38, 0.97, 2.55], [8.69, 1.38, 8.02]], "Si": [[8.72, 0.4, 1.12], [6.59, 1.55, 4.92], [9.83, 4.87, 6.23], [5.89, 6.71, 9.61], [8.21, 5.26, 8.79], [3.26, 3.03, 1.47], [9.84, 1.73, 9.12], [4.81, 1.3, 9.88], [3.8, 2.53, 4.44], [10.32, 6.04, 0.54], [5.15, 4.09, 5.86], [4.79, 0.64, 2.59], [3.47, 5.2, 3.31], [6.06, 9.22, 0.76], [9.95, 8.46, 2.3], [1.53, 3.47, 7.76], [2.51, 8.3, 3.6], [0.86, 3.48, 1.98], [6.04, 6.47, 2.24], [4.78, 9.9, 7.48], [7.58, 4.38, 3.87], [7.48, 0.34, 7.71], [2.25, 0.63, 8.31], [9.15, 1.75, 3.73], [4.09, 4.31, 8.85], [1.17, 8.99, 6.34], [7.2, 7.87, 7.42]]}}, "density": {"method": "The volume that VASP's r²SCAN+rVV10 gave after the learned potential's quench.", "known_error": "It was 4% from the measured density (root mean square) in 45 oxide glasses and dense films.", "g_per_cm3": 2.78}, "thermal_conductivity": {"method": "Calculated by the harmonic theory of Allen and Feldman, in r²SCAN+rVV10 without spin, by our plane-wave PAW DFT code. That relaxed the cell's atoms again at its volume, to 0.003 eV/Å, and found its force constants by perturbation theory, at 500 eV and Γ. They were interpolated to 4×4×4 wavevectors, with the long-ranged forces of the Born charges. A mode's diffusivity sums its couplings to the others by the heat flux, and we gave that sum's delta function a Gaussian's standard deviation of 1.8 meV, which is four spacings of the lower half of the modes. The modes have Bose–Einstein statistics, and the structure is frozen at every temperature. Anharmonicity, the long free paths of sound waves, any electrons' heat and a film's interfaces are left out.", "known_error": "It usually reads low, and it failed its check on films. For about 55 bulk oxide glasses at room temperature, it gave a median 0.8 of the measured value, and 0.65 to 1.1 for eight in ten. About a quarter of those were measured as diffusivities, which we multiplied by our own heat capacities. For 19 oxide and nitride films the median was 0.8 too, but that range was 0.5 to 1.6, and it predicted the changes between one laboratory's films no better than assuming none. In–Zn and In–Ga–Zn oxides read 0.45 to 0.75, and no oxide of Hf or Zr could be checked. Other temperatures are nearly unchecked, and the cold values can be much lower still, as Si₃N₄'s was at 100 K.", "at_300_k_w_per_m_k": 1.14, "along_x_y_and_z_at_300_k_w_per_m_k": [1.12, 1.13, 1.17], "by_temperature_w_per_m_k": {"100 K": 0.447, "150 K": 0.7, "200 K": 0.892, "250 K": 1.03, "300 K": 1.14, "400 K": 1.29, "500 K": 1.38, "600 K": 1.43}}, "dielectric_response": {"method": "Perturbation theory in r²SCAN+rVV10 by our DFT code, on a shifted 2×2×2 mesh, with the ions' part from the harmonic modes at Γ. One soft mode can dominate that part in a cell.", "known_error": "These weren't themselves checked against measurements. In 356 oxide cells both constants were a median 2% above those of a method in VASP, whose static constant erred by about 25% against measured oxides. That one was 1.6 to 1.8 times too high for five of nine films with much La or Zr, and only 0.4 to 0.6 of the four highest measured constants, those of Nb₂O₅, SrTa₂O₆, LaLuO₃ and a bismuth borate.", "electronic_dielectric_constant": 3.28, "static_dielectric_constant": 7.49, "mean_born_charges_e": {"Al": 2.71, "B": 1.98, "Ca": 2.48, "N": -2.19, "O": -1.92, "Si": 3.3}}, "run_times": ["r²SCAN+rVV10 relaxation, perturbation theory with a field and Allen–Feldman sums in our DFT code (97 atoms): 308 s on 16 vCPUs (AMD EPYC)."]}